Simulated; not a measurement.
{"formula": "Ca2Cu5Ga4", "space_group": "Fmmm", "property": "plasma frequency and Fermi velocity", "method": {"name": "r²SCAN", "program": "The DFT code and BoltzTraP2 26.3.1", "known_error": "In our tests on 28 metals, its plasma frequencies missed the measured ones by 13% in the median and were mostly too high, most of all in the magnets Fe and FeSn, at 1.7 and 2.6 times the measured."}, "notes": ["BoltzTraP2 interpolated the bands from 1337 irreducible k-points. The sums over the Fermi surface are at 300 K, without spin–orbit coupling. The plasma frequency is Drude's, unscreened. All electrons are taken to have one mean free path λ, which isn't calculated. Correlations that make electrons heavier are left out."], "structure": {"cell": {"a": 5.338, "b": 9.272, "c": 15.175}, "sites": [["Ca", "8i", 0, 0, 0.3573], ["Cu", "4a", 0, 0, 0], ["Cu", "8e", 0.25, 0.25, 0], ["Cu", "8f", 0.25, 0.25, 0.25], ["Ga", "16m", 0, 0.1579, 0.1278]], "relaxed_in": "r²SCAN", "starting_structure": "a calculated one from the Alexandria database"}, "values": {"plasma_frequency_eV": 4.19, "rms_fermi_velocity_1e5_m_per_s": 5.68, "resistivity_times_mean_free_path_1e-16_ohm_m2": 17.2, "lowest_plasma_frequency_eV": 4.07, "highest_plasma_frequency_eV": 4.36, "resistivity_times_mean_free_path_along_best_axis_1e-16_ohm_m2": 15.2, "resistivity_times_mean_free_path_along_worst_axis_1e-16_ohm_m2": 18.5}, "ground_state": {"method": "r²SCAN", "program": "dft", "energy_above_hull_meV_per_atom": 45, "magnetic_order": "none"}, "notes_on_the_results": {"notes": ["The plasma frequency is 4.36 eV along b, 4.15 along c and 4.07 along a, with a root mean square of 4.19. On their own k-mesh, these sums have 0.36 states per eV and atom at the Fermi level.", "The resistivity times λ is 15.2 × 10⁻¹⁶ Ω m² along b, 18.3 along a and 18.5 along c, with a harmonic mean of 17.2."]}, "run_times": {"this_property": ["r²SCAN single point with band energies, 8 runs (11 atoms, 240 k-points): from 12 s (bands at 80 k-points) to 96 s (bands at 669 k-points) on 16 vCPUs, summing to 4.7 min.", "BoltzTraP2, band interpolation and Boltzmann transport, 4 runs (11 atoms, 5 bands): from 7 s (80 irreducible k-points) to 20 s (1,337 irreducible k-points) on 4 vCPUs (AMD EPYC), summing to 48 s.", "Together these used 78 vCPU-minutes."]}}